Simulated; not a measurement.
{"formula": "MgSnO3", "space_group": "R-3", "property": "point defect", "of": {"defect": "Sn vacancy"}, "method": {"name": "HSE06 supercell at one k-point, with the atoms held where r²SCAN left them after a search in PBEsol, and corrected for its size", "program": "VASP 6.6.1, with our DFT code for the band gap and the permittivities, and pydefect 0.10.1 for the correction", "known_error": "This sort of defect wasn't checked systematically, but donors' levels deeper than 0.1 eV were 0.3 eV from measured ones on average, and anion vacancies' 0.5 eV; it binds localised holes less deeply than our study in r²SCAN, by up to 2 eV in the widest gaps."}, "notes": ["Charges from +4 to −4 were calculated, in a supercell of 80 atoms whose images lie 10.5 Å apart. There, at one mean-value k-point, away from Γ, VASP relaxed 73 defect structures with PBEsol, and then, with r²SCAN, the best at each charge that the defect held. A relaxation stops, often at its first step in the second functional, once it is predicted to gain under 4 meV more in the first or 8 meV in the second, and that gain is counted. One that runs out of steps may have up to 50 meV left. The size correction (after Kumagai and Oba) uses a static permittivity of 9.7 to 10.4 by axis.", "VASP then ran HSE06 on six of the defect's structures and on the perfect cell, with the atoms held. Those are the states that were stable in r²SCAN or might become so, and the hybrid hasn't tested any other charge. The valence-band top is the perfect cell's highest level, moved by r²SCAN's step from its k-point to the true top, and the gap of 4.5 eV is HSE06's by our DFT code. These values leave out spin–orbit coupling, which hardly changes the ground state's gap.", "At a charge of −2 or above, the vacancy's holes can bond the anions around it in many ways. So further starting structures brought those anions together, or moved one towards the empty site. The most promising new structures, if any, were also relaxed in r²SCAN, and count where it finds them clearly lower. A still lower one isn't ruled out.", "Only the nearest neighbours are listed, so longer bonds may be left out.", "The remaining notes are on the crystal's structure and ground state.", "The gap in r²SCAN is typically 20 to 30% too narrow, by our tests."], "caution": "Some of these results are doubtful; see the notes after them.", "structure": {"cell": {"a": 5.265, "c": 14.102}, "sites": [["Mg", "6c", 0, 0, 0.1435], ["Sn", "6c", 0, 0, 0.3523], ["O", "18f", 0.0056, 0.3031, 0.2512]], "relaxed_in": "r²SCAN", "starting_structure": "a calculated one from the Materials Project"}, "values": {"host_band_gap_eV": 4.51, "stable_charges": null, "transition_levels": [{"charges": "+4/+2", "above_valence_band_eV": null, "below_conduction_band_eV": null}, {"charges": "+2/+1", "above_valence_band_eV": null, "below_conduction_band_eV": null}, {"charges": "+1/0", "above_valence_band_eV": null, "below_conduction_band_eV": null}, {"charges": "0/-3", "above_valence_band_eV": null, "below_conduction_band_eV": null}, {"charges": "-3/-4", "above_valence_band_eV": 3.45, "below_conduction_band_eV": 1.07}]}, "ground_state": {"method": "r²SCAN", "program": "our DFT code", "energy_above_hull_meV_per_atom": 9, "magnetic_order": "none"}, "notes_on_the_results": {"notes": ["As the Fermi level rises through the gap, the defect's charge seems to go from +4 to +2, then +1, then 0, then −3, then −4. (+4/+2) isn't settled: at a charge of +3, no state was found that holds its electron, but with a calculated band mass of 0.32 free-electron masses that would be bound too tightly for a hydrogen-like model. Whatever that state's energy, the charges +4 and +2 cross 0.31 eV above the valence-band top and 4.20 eV below the conduction-band bottom. The charge of +2 may not be stable at all, since the state at a charge of +3 may lie lower. (+2/+1) isn't settled, and came out 1.03 eV above the valence-band top and 3.49 eV below the conduction-band bottom. (+1/0) isn't settled, and came out 1.87 eV above the valence-band top and 2.64 eV below the conduction-band bottom. (0/−3) isn't settled: at a charge of −1, a further hole may well be held like the one before it, but this method can't show by how much. The charge of 0 may not be stable at all, since the state at a charge of −2 may lie lower. (−3/−4) lies 3.45 eV above the valence-band top and 1.07 eV below the conduction-band bottom.", "Counting from the valence-band top, the study from r²SCAN's energies, in the same gap, has (+4/+2) unsettled at 0.22 eV; (+2/+1) at 0.86 eV; (+1/0) at 1.89 eV; (0/−3) unsettled at 2.49 eV; (−3/−4) at 4.09 eV. That study's energy at a charge of −3 isn't plain r²SCAN's, whose self-interaction tends to spread a carrier. The trapped hole's energy is taken from its orbital, as calculated in the same structure without that carrier. Not all of that study's levels are settled.", "At a charge of −4, its 6 nearest O (at first 2.03 to 2.13 Å away) move about 0.2 Å outwards. At a charge of −3, with one unpaired electron and 77% of the atoms' spin on one O, its 6 nearest O (at first 2.03 to 2.13 Å away) move about 0.2 Å outwards. At a charge of 0, one O atom nearby moves 2.0 Å, into the empty site, and then has 2 O at 1.49 Å. At a charge of +1, with one unpaired electron and 78% of the atoms' spin on two O, one O atom nearby moves 2.1 Å, into the empty site, and then has 2 O at 1.33 to 1.41 Å. At a charge of +2, one O atom nearby moves 2.2 Å, into the empty site, and then has 2 O at 1.36 to 1.46 Å, while one other O atom moves 1.3 Å, and 4 atoms have between them formed 3 O–O bonds of 1.36 to 1.57 Å.", "At a charge of +2, HSE06 leaves a force of 1.5 eV/Å, net of any in the perfect cell, on an atom, so that state might gain up to some tenths of an eV by relaxing. With self-interaction taken out, the study in r²SCAN traps a hole 4.09 eV from the valence-band top, at a charge of −3. Methods can differ by half an eV or more on such a carrier, even on one structure.", "These further numbers aren't settled. By HSE06's own states, at +4, +2, +1, 0, −3 and −4, (0/−3) lies 1.76 eV below the conduction-band bottom.", "HSE06 often makes so wide a gap too narrow, by a few tenths of an eV or, in the widest, by over 2 eV, so levels may lie further from one edge or both than is given, and one just inside the true gap may be missed."]}, "run_times": {"this_property": ["Our DFT code, r²SCAN single point (10 atoms, 98 k-points): 7 s on 4 vCPUs (Intel Xeon Platinum 8259CL).", "Our DFT code, HSE06 single point with band energies (10 atoms, 4×4×4 k-mesh, bands at 2 k-points): 11 s on 16 vCPUs (AMD EPYC).", "Our DFT code, r²SCAN single point with band energies (10 atoms, 196 k-points, bands at 4 k-points): 7 s on 4 vCPUs (Intel Xeon Platinum 8488C).", "Our DFT code, r²SCAN DFPT Γ-point phonons, permittivity and Born charges with their ground state (10 atoms, 98 k-points, further k-points of its own for the field's response): 9 s on 16 vCPUs (AMD EPYC).", "pydefect, finite-size charge corrections, 83 runs: 1 to 6 s each on 4 vCPUs, summing to 3.2 min.", "Its runs, timed or not, include those on the perfect crystal, and the semilocal search for the defect's structures."]}}